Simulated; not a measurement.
{"formula": "SrVHO2", "space_group": "P4/mmm", "property": "altermagnetism and spin splitting", "method": {"name": "r²SCAN", "program": "dft", "known_error": "Its classing of a given order agreed with a second analysis for all 137 antiferromagnets in our tests, so it is as sure as the calculated order and structure."}, "notes": ["The remaining notes are on the crystal's structure and ground state.", "r²SCAN can choose the wrong magnetic order, or give one to a crystal that really has none."], "caution": "The crystal's structure or ground state is in some doubt; see the notes after the results.", "values": {"is_altermagnet": false, "largest_spin_moment_within_a_sphere_μB": 1.26}, "measured": ["Measured: ordered moment 1.56 μB (for V)."], "structure": {"cell": {"a": 3.929, "c": 3.661}, "sites": [["Sr", "1a", 0, 0, 0], ["V", "1d", 0.5, 0.5, 0.5], ["O", "2e", 0, 0.5, 0.5], ["H", "1c", 0.5, 0.5, 0]], "relaxed_in": "r²SCAN", "starting_structure": "a calculated one from the Open Quantum Materials Database"}, "ground_state": {"method": "r²SCAN", "program": "dft", "energy_above_hull_meV_per_atom": 0, "magnetic_order": "antiferromagnetic"}, "notes_on_the_results": {"notes": ["In the calculated order, spins are opposed in all of the V–V pairs at 3.66 Å and in all at 3.93 Å. The real crystal's pattern can be another.", "It isn't an altermagnet, since a translation takes one spin's atoms to the other's, which makes the two spins' bands the same at every k-point. None of the orders that were searched is one.", "The remaining notes are on the crystal's structure and ground state.", "Without a U, the gap in r²SCAN of a compound with moments on an open d shell can be several times too narrow."]}}